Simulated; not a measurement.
{"formula": "InGa4S7", "space_group": "Pmn2_1", "property": "magnetic ground state among collinear orders", "method": {"name": "r²SCAN+rVV10", "program": "dft", "known_error": "On insulators without a U in our tests, it told rightly whether a magnet has a net moment or is an antiferromagnet in 124 of 135, missed measured ordered moments by 0.4 μB on average, and gave an order to 9 of 22 that really have none. Its competing phases and elements may have used any of our builds. Put on one zero, their energies agreed within 0.13 meV per atom in nine of ten, but about one magnetic run in fifty ended in another state."}, "notes": ["The moments are spins alone, and a site's is that within a sphere whose radius is about 0.4 of its atom's shortest bond.", "A label such as S1 counts that element's sites, in the structure's order."], "caution": "Some of these results are doubtful; see the notes after them.", "structure": {"cell": {"a": 14.892, "b": 6.299, "c": 5.989}, "sites": [["In", "2a", 0, 0.0518, 0], ["Ga", "4b", 0.1234, 0.3447, 0.4802], ["Ga", "4b", 0.2442, 0.8215, 0.4873], ["S", "2a", 0, 0.1445, 0.5688], ["S", "4b", 0.1179, 0.6756, 0.6042], ["S", "4b", 0.1236, 0.3301, 0.0949], ["S", "4b", 0.2522, 0.1721, 0.5986]], "relaxed_in": "r²SCAN+rVV10", "starting_structure": "a calculated one from the Alexandria database"}, "values": {"magnetic_order": "antiferromagnetic", "kind_of_order_is_decided_in_this_method": true, "net_moment_μB_per_formula_unit": 0.0, "site_moments_μB": {"In": [0.21, -0.21], "S1": [0.06, -0.06], "S3": [0.08, -0.08]}, "list_of_orders": [{"order": "the ground state's order (spins opposed in none of the In–In pairs at 5.99 Å, all at 6.30 Å and all at 8.05 Å)", "energy_meV_per_magnetic_atom": -3.1}, {"order": "spins opposed in none of the In–In pairs at 5.99 Å, all at 6.30 Å and none at 8.05 Å", "energy_meV_per_magnetic_atom": -2.9}, {"order": "spins opposed in none of the In–In pairs at 5.99 Å, all at 6.30 Å and half at 8.05 Å", "energy_meV_per_magnetic_atom": -2.8}, {"order": "spins opposed in none of the In–In pairs at 5.99 Å, none at 6.30 Å and all at 8.05 Å", "energy_meV_per_magnetic_atom": -0.3}, {"order": "parallel spins", "energy_meV_per_magnetic_atom": 0}, {"order": "spins opposed in all of the In–In pairs at 5.99 Å, none at 6.30 Å and half at 8.05 Å", "energy_meV_per_magnetic_atom": 0.3}]}, "ground_state": {"method": "r²SCAN+rVV10", "program": "dft", "energy_above_hull_meV_per_atom": 83}, "notes_on_the_results": {"notes": ["By their coarse meshes of k-points, the list's energies can be several meV off.", "Spins are parallel out to 5.99 Å, and opposed in all of the In–In pairs at 6.30 Å and in all at 8.05 Å. The spins form alternating (210) layers, 4.8 Å apart.", "This is the lowest state found from nine collinear starts. The list's distances and energies, per In, are from rougher runs with fewer k-points, on the structure relaxed from parallel spins. With the full k-points, and relaxed only where that promised a gain, this state lies 2.5 meV per In below parallel spins. Relaxing this order promised next to no gain, so its structure is the one to which the parallel start relaxed. The list leaves out further states, from −0.3 up.", "Where a spin is spread over several atoms, as here, the gap in r²SCAN+rVV10 was typically about half of HSE06's in our tests."]}}